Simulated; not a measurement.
{"formula": "SrMg2In6", "space_group": "Immm", "property": "relaxed structure and formation energy", "method": {"name": "r²SCAN", "program": "dft", "known_error": "On alloys and other crystals with few anions or none in our tests, it missed measured formation enthalpies by 0.05 eV per atom and volumes by 1.5% on average. Its competing phases and elements may have used any of our builds. Put on one zero, their energies agreed within 0.13 meV per atom in nine of ten, but about one magnetic run in fifty ended in another state."}, "notes": ["A learned potential took the relaxation's first steps, and DFT finished it. No distortion of lower symmetry was looked for, except any that an order of spins or orbitals brings, so the crystal may be unstable against one.", "The hull is built from a list of measured and predicted phases of these elements, in the same method. Most of those were relaxed by a learned potential and then loosely by DFT, which in a few left the potential's cell as it was.", "The states at the Fermi level are averaged over about 0.1 eV.", "A label such as In1 counts that element's sites, in the structure's order.", "The formation energy is relative to fcc Sr (ferromagnetic in r²SCAN, unlike the real metal; the moments lower that metal by about 8 meV per Sr atom), hcp Mg and tetragonal In.", "Our list of phases has no other structure of this formula, so none was compared."], "values": {"formation_energy_eV_per_atom": -0.247, "energy_above_hull_meV_per_atom": 40, "cohesive_energy_eV_per_atom": 2.43, "band_gap_eV": 0.0, "states_at_fermi_level_per_eV_per_atom": 0.32, "unenhanced_sommerfeld_coefficient_mJ_per_K2_per_mol_of_atoms": 0.75, "density_g_per_cm3": 5.53, "volume_Å3_per_atom": 27.55, "magnetic_order": "none", "dimensions_of_bonding": 3, "is_polar": false, "nearest_neighbours_Å": {"In–In": 2.85, "Mg–In": 2.99, "Sr–In": 3.46}, "neighbours": {"Sr": "12 In (4 at 3.46 and 8 at 3.77 Å)", "Mg": "10 In (2 at 2.99, 4 at 3.09 and 4 at 3.58 Å) and 1 Mg at 3.09 Å", "In1": "3 In (1 at 2.85 and 2 at 2.86 Å), 4 Mg at 3.09 Å and 2 Sr at 3.46 Å", "In2": "4 In (1 at 2.86, 2 at 2.93 and 1 at 2.98 Å), 3 Mg (1 at 2.99 and 2 at 3.58 Å) and 2 Sr at 3.77 Å"}, "lowest_mixture_of_other_formulas": [{"formula": "Mg3In4", "space_group": "Cmmm", "share_of_atoms": 0.444, "formation_energy_eV_per_atom": -0.123, "structure_is_by_analogy": true}, {"formula": "SrIn4", "space_group": "I4/mmm", "share_of_atoms": 0.397, "formation_energy_eV_per_atom": -0.407, "structure_is_from": "the Materials Project"}, {"formula": "SrMgIn3", "space_group": "I-4m2", "share_of_atoms": 0.159, "formation_energy_eV_per_atom": -0.444, "structure_is_from": "the Materials Project"}], "energy_above_that_mixture_meV_per_atom": 40}, "structure": {"cell": {"a": 4.532, "b": 8.09, "c": 13.525}, "sites": [["Sr", "2a", 0, 0, 0], ["Mg", "4j", 0.5, 0, 0.3857], ["In", "4h", 0, 0.1762, 0.5], ["In", "8l", 0, 0.316, 0.3059]], "relaxed_in": "r²SCAN", "before_relaxation": {"source": "a calculated one from the Alexandria database", "space_group": "Immm", "cell": {"a": 4.514, "b": 8.213, "c": 13.747}, "sites": [["Sr", "2a", 0, 0, 0], ["Mg", "4j", 0.5, 0, 0.3853], ["In", "4h", 0, 0.1767, 0.5], ["In", "8l", 0, 0.3172, 0.3067]]}}, "notes_on_the_results": {"notes": ["No moments survive from a start with parallel spins."]}, "run_times": {"relaxation_and_ground_state": ["The learned potential PET-MAD, first guess at the structure, which DFT may not use (9 atoms): 12 s on 4 vCPUs (AMD EPYC).", "r²SCAN single point, 4 runs (9 atoms): from 9 s (135 k-points, light settings) to 23 s (432 k-points) on 4 vCPUs (AMD EPYC), summing to 60 s.", "r²SCAN relaxation, 2 runs (9 atoms): 12 s (144 k-points, 5 steps) and 12 s (432 k-points, 4 steps) on 16 vCPUs (AMD EPYC).", "r²SCAN single point with band energies (9 atoms, 192 k-points, bands at 176 k-points): 11 s on 16 vCPUs (AMD EPYC).", "Together these used 14 vCPU-minutes."]}}